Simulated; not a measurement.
{"formula": "Cs2AgFeCl6", "space_group": "Fm-3m", "property": "magnetic ordering temperature, exchange couplings and magnons", "method": {"name": "r²SCAN+U+rVV10 (U = 2.5 eV on Fe) fit to collinear orders' energies, with a classical Monte Carlo", "program": "The DFT code and UppASD 6.0.2", "known_error": "On oxides and fluorides with a U it was mostly too low, and came within a quarter of the measured ordering temperature for 7 of 9 in our first test but only 1 of 11 in a second, where it gave 0.1 to 2 times the measured one, and it was far too high for a ferromagnetic iodide."}, "notes": ["The couplings are from the energies of collinear orders, with the relaxed crystal held. 8 runs were made, in cells of up to 40 atoms. The k-meshes have 12 to 36 points. The order's distortion, which is averaged out of the structure, is left out of these runs too. It lowers the calculated order, so the model can understate that order's stability and its ordering temperature.", "The Curie–Weiss temperature is much rougher than an ordering temperature, and can have the wrong sign where couplings compete.", "A coupling's neighbours are the number of such pairs that an atom of its first site has, on average.", "With the same couplings, quantum spins S would have mean-field and Curie–Weiss temperatures (S + 1)/S times as large as these classical ones.", "With a U the couplings and magnons may still be too strong. Classical spins order too low, which can hide that in the temperature.", "The remaining notes are on the crystal's structure and ground state.", "In our tests on five chlorides and bromides, the gap in r²SCAN with a U was up to 1.5 eV too narrow.", "r²SCAN+U+rVV10 can choose the wrong magnetic order, or give one to a crystal that really has none."], "caution": "Some of these results are doubtful; see the notes after them.", "values": {"neel_temperature_K": null, "mean_field_temperature_K": 90, "curie_weiss_temperature_K": -271, "model_keeps_the_order": true, "magnon_bandwidth_meV": 19, "fastest_magnon_speed_km_per_s": 14, "mean_spins_with_what_they_induce_μB": {"Fe": 5.0}, "chief_couplings": [{"pair": "Fe–Fe", "distance_Å": 7.21, "neighbours": 12, "spins": "67% opposed", "J_meV": -5.83}]}, "structure": {"cell": {"a": 10.191}, "sites": [["Cs", "8c", 0.25, 0.25, 0.25], ["Ag", "4a", 0, 0, 0], ["Fe", "4b", 0.5, 0.5, 0.5], ["Cl", "24e", 0.2636, 0, 0]], "relaxed_in": "r²SCAN+U+rVV10 (U = 2.5 eV on Fe)", "starting_structure": "a calculated one from the Alexandria database"}, "ground_state": {"method": "r²SCAN+U+rVV10", "program": "dft", "energy_above_hull_meV_per_atom": 0, "magnetic_order": "antiferromagnetic"}, "notes_on_the_results": {"notes": ["They are fitted to E = −Σ J e·e over pairs of unit vectors, so a positive J favours parallel spins. There is 1 coupling, out to 7.2 Å, which takes in those of longer bonds. The fit misses the energies by 0.91 meV per spin, where those energies span 47 meV per spin. So large a misfit could hide weak couplings that matter, so the results are rough.", "All of one atom's couplings add up to: Fe +23.3 meV. In such a sum each counts as positive where it favours this order. In the model, parallel spins lie 47 meV per spin above this order, with the structure held.", "In the model this order is stable against every small turn, so no spiral, canting or other order lies lower.", "In a classical Monte Carlo (UppASD) it orders at 30 K, against 90 K in mean field. In two directions or three the order has next to no stiffness against a slow twist, since its couplings are weak there, or cancel. The Monte Carlo's figure then rests on what little holds the order together, and on the shape of the sample that was simulated, so it isn't given as a value. Whether and where the real crystal orders would also depend on quantum fluctuations and on the anisotropy, which is left out.", "The magnons are from linear spin-wave theory without anisotropy. The long waves' speed in the slowest direction couldn't be settled.", "The remaining notes are on the crystal's structure and ground state.", "In its magnetic order, a distortion strains the crystal by up to 0.5% and shifts atoms by up to 0.02 Å, which is averaged out in the structure that is given."]}, "run_times": {"this_property": ["r²SCAN+U+rVV10 single point, 4 runs (20 atoms, spin-polarised): from 18 s (25 k-points) to 28 s (36 k-points) on 4 vCPUs (Intel Xeon), summing to 96 s.", "r²SCAN+U+rVV10 single point, 4 runs (40 atoms, spin-polarised): from 13 s to 44 s (both of those: 16 k-points) on 16 vCPUs (Intel Xeon), summing to 2.1 min.", "UppASD, classical Heisenberg Monte Carlo temperature scan with the model's ground state and spin waves (2 spins and 12 couplings per cell, supercells of some thousands of spins): 25 s on 16 vCPUs (AMD EPYC).", "Together these used 47 vCPU-minutes."]}}